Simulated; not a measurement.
{"formula": "Ba4Y2Cu5PdO14", "space_group": "Pmmm", "property": "magnetic ground state among collinear orders", "method": {"name": "r²SCAN+U (U = 3 eV on Cu)", "program": "dft", "known_error": "It can choose the wrong order, or give one to a crystal that really has none, and on three antiferromagnets of divalent Cu in our tests, r²SCAN with a U made the strongest coupling 1.3 to 1.9 times the measured one. Its competing phases and elements may have used any of our builds. Put on one zero, their energies agreed within 0.13 meV per atom in nine of ten, but about one magnetic run in fifty ended in another state."}, "notes": ["The moments are spins alone, and a site's is that within a sphere whose radius is about 0.4 of its atom's shortest bond.", "A label such as Cu2 counts that element's sites, in the structure's order."], "caution": "Some of these results are doubtful; see the notes after them.", "values": {"magnetic_order": "ferrimagnetic", "kind_of_order_is_decided_in_this_method": false, "net_moment_μB_per_formula_unit": 1.02, "magnetisation_T": 0.034, "site_moments_μB": {"Cu2": [0.56, -0.56], "Cu3": [0.58, -0.58], "Pd": 0.39, "O2": 0.27, "O8": 0.1}, "spin_polarisation_at_fermi_level_percent": -40, "list_of_orders": [{"order": "spins opposed in all of the Cu2–Cu3 pairs at 3.46 Å, all of the Cu2–Cu2 pairs at 3.81 Å, all of the Cu3–Cu3 pairs at 3.81 Å, all of the Cu2–Cu2 pairs at 3.89 Å and none at 8.20 Å (0.1 μB on Pd)", "energy_meV_per_magnetic_atom": -41}, {"order": "spins opposed in none of the Cu2–Cu3 pairs at 3.46 Å, all of the Cu2–Cu2 pairs at 3.81 Å, all of the Cu3–Cu3 pairs at 3.81 Å, all of the Cu2–Cu2 pairs at 3.89 Å and none at 8.20 Å (0.1 μB on Pd)", "energy_meV_per_magnetic_atom": -40}, {"order": "spins opposed in none of the Cu2–Cu3 pairs at 3.46 Å, all of the Cu2–Cu2 pairs at 3.81 Å, all of the Cu3–Cu3 pairs at 3.81 Å, all of the Cu2–Cu2 pairs at 3.89 Å and all at 8.20 Å (0.1 μB on Pd)", "energy_meV_per_magnetic_atom": -38}, {"order": "parallel spins", "energy_meV_per_magnetic_atom": 0}]}, "structure": {"cell": {"a": 3.834, "b": 3.89, "c": 23.589}, "sites": [["Ba", "2q", 0, 0, 0.0909], ["Ba", "2q", 0, 0, 0.4017], ["Y", "2q", 0, 0, 0.2466], ["Cu", "1f", 0.5, 0.5, 0], ["Cu", "2t", 0.5, 0.5, 0.1758], ["Cu", "2t", 0.5, 0.5, 0.3164], ["Pd", "1h", 0.5, 0.5, 0.5], ["O", "1b", 0.5, 0, 0], ["O", "1d", 0.5, 0, 0.5], ["O", "2r", 0, 0.5, 0.1867], ["O", "2r", 0, 0.5, 0.3071], ["O", "2s", 0.5, 0, 0.187], ["O", "2s", 0.5, 0, 0.3079], ["O", "2t", 0.5, 0.5, 0.0781], ["O", "2t", 0.5, 0.5, 0.4159]], "relaxed_in": "r²SCAN+U (U = 3 eV on Cu)", "starting_structure": "a calculated one from the Materials Project"}, "ground_state": {"method": "r²SCAN+U", "program": "dft", "energy_above_hull_meV_per_atom": 24}, "notes_on_the_results": {"notes": ["By their coarse meshes of k-points, the list's energies can be several meV off.", "The polarisation is averaged over about 0.1 eV, and is negative since it favours the minority spin.", "The magnetic order is undecided, since the runs disagree on how the lowest states rank. One of them has opposed spins and no net moment, and the values are for another. Spins are opposed in all of the Cu2–Cu3 pairs at 3.32 Å and in all of the Cu2–Cu2 pairs at 3.83 Å. The pairs that O bridges at over 140° are Cu–O–Cu at 3.83 Å (165 to 167°) and 3.89 Å (165 to 168°), all opposed; Pd–O–Pd at 3.89 Å (180°), all parallel; and Cu–O–Pd at 4.33 Å (180°), half opposed.", "This is the lowest state found from 15 collinear starts. The list's distances and energies, per magnetic atom, are from rougher runs with fewer k-points, on the structure relaxed from parallel spins. The order that ends lowest has all of Cu2–Cu3 at 3.46 Å, all of Cu2–Cu2 at 3.81 Å, all of Cu3–Cu3 at 3.81 Å, all of Cu2–Cu2 at 3.89 Å, half of Cu3–Pd at 4.26 Å and none of Cu2–Cu2 at 8.20 Å opposed. With the two compared states relaxed and with the full k-points, this state lies 59 meV per magnetic atom below parallel spins. The list leaves out further states, from −37 up. The atoms that count as magnetic here are 4/5 of the Cu and all of the Pd.", "The electrons with a U may settle in several states, and this is the lowest that a search found in this cell.", "The crystal comes out as a metal with its U, which suits insulators: a U favours moments, and an order of charges or orbitals that would open a gap can be missed."]}}